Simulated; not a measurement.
{"material": "amorphous SiO₂/largely crystalline HfO₂ with an oxide layer of Ag, at 10.9×10¹⁴ cations/cm²", "family": "thinner and thicker dipole layers between amorphous silica and largely crystalline hafnia", "design": {"dopant": "Ag", "codopant": null, "share": 50, "cations": 12}, "added_cations_1e14_per_cm2": {"Ag": 10.88}, "method": "Learned potentials made this structure. NEP89 quenched the two films, and PET-MAD relaxed them, and then, with every mass set to 25 u, melted the middle of the stack at 5000 K, held it at 3200 K for 4.5 ps, cooled it to 1400 K in 9 ps and then to 100 K, and relaxed it. r²SCAN at 500 eV (PAW, Γ point, dipole correction) then relaxed it for up to 12 steps, towards 0.12 eV/Å. Atoms tagged 0 stayed where the potentials put them, and those tagged 2 moved as one body. The undoped stacks' and crystalline oxides' values were calculated beforehand in the DFT code, with the same PAW files. A threshold shift is the vacuum step of a blank, which is the same stack with a layer of HfO₂, less this stack's. The blank's layer has as many cations as this one. What HSE06 adds to the blank is taken from a blank with eight. No cell was tested for whether bonds still join the silica to the hafnia.", "check_against_measurements": "At this dose the method failed its check. With La, Al and Y, mean shifts from the blank were 0.37 V off, where predicting no shift gives 0.29, though the three came out in the measured order. From the stack with no layer, which wasn't the check's zero, they were 0.20 V off. The measured values were interpolated or scaled from other doses, and the other elements and quantities are unchecked at this one. No measured shift was compared for Ag.", "limits": "There is no silicon channel, gate metal or fixed charge, and the layer was put at the interface by hand. The potentials have no explicit long-range electrostatics. PET-MAD's energies favour large dipoles more than r²SCAN's do, so it probably exaggerates differences between layers. The slab's free faces can set its gap. The melt's height is fixed by an assumed volume for each oxide, which the added thickness mostly repeats.", "note": "This is one small glass. Its step scatters from glass to glass by 0.6 to 1.2 V, depending on the layer, so only the mean of many is a prediction. A state's shares are as the DFT code divides it among the atoms, and another division would give other shares.", "zero_of_the_shifts": "The blank only adds HfO₂ to HfO₂, which should shift nothing, yet its vacuum step lies 0.41 ± 0.05 V from that of the stack with no layer, for an unknown cause. So the zero of these shifts is unsure by about that much, and those from the blank were mostly more negative than the measured ones.", "threshold_shift_of_all_cells_V": {"mean": -1.134, "standard_error": 0.082, "cells": 111, "mean_from_the_stack_with_no_layer": -0.73}, "r2SCAN": {"vacuum_step_hafnia_less_silica_eV": -1.623, "slab_gap_eV": 1.205, "highest_filled_state_shares": {"Si": 0.01, "O": 0.39, "Hf": 0.01, "Ag": 0.58}, "lowest_empty_state_shares": {"Si": 0.01, "O": 0.34, "Hf": 0.03, "Ag": 0.62}, "threshold_shift_V": 0.01, "largest_force_left_eV_per_angstrom": 0.139, "dopants": {"Ag": {"effective_coordination_number": 2.46, "oxygen_bond_angstrom": 2.231, "share_of_its_oxygens_on_Si": 0.44, "share_of_its_oxygens_on_Hf": 0.61}}, "Si_O_Si_bridges": 45, "oxygens_on_one_Si": 6, "O_O_bonds": 0}, "structure_from_the_learned_potentials": {"cell_angstrom": [10.5, 10.5, 29.0], "elements": "Si O Si O O Si Si O Si O O O O Si O Si O O O O Si O Si O O Si Si Si O O O O Si O O Si O O O Si O O O Si O Si O O O O O O O Si Si O O O O O O O Si Si Si O Si O O Si O O Hf Hf Hf Hf Hf O O O Hf Hf O Hf Hf O O O O O O Hf O O O O O O Hf Hf O Hf O O O O O O Hf O O O Hf O Hf O Hf Hf O O O O O Hf O Hf O O O O O Hf Hf O Hf Hf O O O O O O O O Ag Ag O Ag O O O Ag Ag Ag Ag Ag Ag Ag Ag O Ag O", "tags": "111100101001000000000101111000010101001010100010101100110001111111110011222122222111221121121212111112121112121222121121221212121221122121112122111111111111111111", "positions_angstrom": [[7.245, 4.783, 8.928], [5.763, 2.302, 12.07], [9.854, 9.108, 13.138], [9.498, 0.007, 12.309], [0.617, 8.298, 5.571], [5.634, 7.336, 8.252], [5.884, 3.743, 11.385], [6.863, 6.361, 8.702], [0.61, 7.852, 10.69], [8.092, 10.269, 7.648], [0.619, 5.64, 5.707], [4.805, 7.952, 9.483], [3.835, 1.949, 5.081], [0.667, 4.243, 6.537], [4.625, 6.351, 7.426], [8.202, 0.136, 6.053], [4.425, 3.103, 7.323], [7.179, 9.641, 5.241], [0.771, 4.534, 8.136], [8.822, 2.155, 8.282], [4.677, 1.736, 8.161], [6.112, 3.96, 9.769], [8.435, 2.931, 6.915], [2.235, 0.015, 9.603], [7.234, 4.448, 12.06], [3.293, 5.536, 11.25], [3.285, 0.668, 10.664], [1.352, 7.004, 6.167], [7.817, 1.752, 5.93], [5.42, 7.312, 5.08], [9.778, 3.491, 6.215], [10.382, 9.015, 9.865], [3.579, 0.453, 5.724], [9.077, 2.55, 11.567], [2.006, 3.444, 6.104], [3.792, 8.268, 10.709], [9.753, 10.49, 5.573], [1.272, 7.04, 7.801], [2.19, 8.109, 10.472], [5.799, 8.831, 5.646], [4.108, 9.791, 11.156], [2.869, 7.014, 5.619], [2.655, 1.405, 11.912], [7.788, 0.97, 8.696], [6.238, 1.427, 8.485], [0.658, 9.84, 6.069], [8.592, 4.642, 9.866], [2.009, 0.063, 5.514], [0.329, 6.377, 10.09], [0.725, 9.852, 7.678], [7.954, 0.547, 10.239], [8.543, 8.44, 13.822], [3.978, 0.544, 7.302], [3.627, 3.347, 5.927], [0.75, 4.87, 13.106], [10.474, 1.022, 9.956], [5.976, 8.555, 7.239], [4.214, 4.76, 5.328], [7.401, 4.099, 7.438], [2.006, 5.06, 12.094], [0.916, 6.107, 14.152], [4.065, 1.716, 9.67], [8.717, 4.143, 11.426], [1.337, 5.84, 8.931], [9.275, 1.024, 11.048], [4.464, 4.497, 11.655], [0.714, 10.26, 9.233], [9.828, 4.915, 12.308], [4.566, 9.791, 5.163], [4.319, 6.324, 5.823], [0.46, 9.612, 14.239], [2.772, 5.518, 9.682], [6.778, 4.439, 22.388], [9.365, 2.686, 23.487], [4.115, 9.688, 23.48], [2.669, 4.293, 18.58], [9.367, 9.686, 23.484], [8.218, 0.94, 23.912], [5.369, 6.187, 21.904], [2.647, 6.188, 22.1], [1.531, 4.439, 22.391], [5.627, 6.173, 19.756], [4.24, 4.649, 19.707], [10.349, 2.712, 19.668], [9.364, 6.185, 23.486], [5.409, 4.442, 23.863], [9.568, 5.959, 17.799], [9.282, 4.414, 19.718], [0.158, 7.941, 23.853], [4.404, 7.478, 18.749], [6.835, 2.76, 18.211], [1.531, 7.939, 22.383], [9.577, 10.49, 16.675], [8.217, 4.439, 23.915], [1.386, 8.001, 20.252], [0.158, 4.434, 23.861], [0.067, 7.998, 12.196], [1.268, 0.977, 20.24], [2.522, 8.08, 18.538], [2.422, 0.968, 18.539], [3.86, 2.308, 18.807], [6.78, 7.934, 22.385], [2.215, 8.278, 16.538], [2.644, 2.691, 22.103], [6.232, 0.957, 20.27], [3.639, 4.43, 16.807], [6.71, 5.952, 18.131], [0.12, 2.681, 21.905], [5.562, 2.841, 19.763], [7.899, 6.185, 22.093], [6.514, 7.957, 20.311], [5.366, 2.697, 21.904], [6.782, 0.939, 22.385], [2.644, 9.69, 22.092], [10.272, 9.644, 19.87], [5.407, 0.94, 23.852], [8.071, 1.029, 17.58], [5.607, 9.63, 19.66], [8.218, 7.932, 23.912], [7.678, 4.731, 15.837], [7.894, 2.691, 22.098], [2.968, 7.943, 23.91], [9.215, 0.862, 19.456], [4.115, 2.69, 23.49], [9.315, 2.755, 17.612], [1.529, 0.939, 22.386], [9.393, 7.933, 19.634], [2.968, 0.937, 23.911], [3.963, 6.972, 11.709], [0.117, 9.69, 21.899], [5.409, 7.939, 23.856], [0.943, 9.851, 16.165], [8.105, 4.502, 17.813], [2.967, 4.442, 23.92], [4.116, 6.189, 23.489], [10.465, 6.16, 19.65], [5.367, 9.685, 21.897], [3.693, 9.926, 19.012], [6.887, 9.918, 18.172], [6.673, 4.448, 20.325], [0.124, 6.184, 21.906], [1.328, 2.737, 18.244], [0.158, 0.934, 23.859], [7.891, 9.686, 22.103], [1.045, 1.283, 13.462], [7.49, 9.849, 14.967], [1.082, 9.724, 18.303], [0.013, 3.102, 15.825], [6.765, 1.1, 15.92], [2.34, 0.739, 16.471], [1.292, 4.358, 20.241], [4.508, 1.188, 16.005], [2.477, 5.152, 15.294], [3.691, 2.692, 13.416], [10.461, 6.203, 15.981], [7.989, 6.545, 14.756], [5.576, 4.453, 15.946], [6.372, 1.889, 14.002], [7.564, 7.916, 17.343], [0.96, 3.475, 13.934], [4.261, 7.032, 16.245], [1.741, 6.153, 18.441]]}, "structure_after_r2SCAN": {"cell_angstrom": [10.5, 10.5, 29.0], "elements": "Si O Si O O Si Si O Si O O O O Si O Si O O O O Si O Si O O Si Si Si O O O O Si O O Si O O O Si O O O Si O Si O O O O O O O Si Si O O O O O O O Si Si Si O Si O O Si O O Hf Hf Hf Hf Hf O O O Hf Hf O Hf Hf O O O O O O Hf O O O O O O Hf Hf O Hf O O O O O O Hf O O O Hf O Hf O Hf Hf O O O O O Hf O Hf O O O O O Hf Hf O Hf Hf O O O O O O O O Ag Ag O Ag O O O Ag Ag Ag Ag Ag Ag Ag Ag O Ag O", "tags": "111100101001000000000101111000010101001010100010101100110001111111110011222122222111221121121212111112121112121222121121221212121221122121112122111111111111111111", "positions_angstrom": [[7.247, 4.79, 8.915], [5.801, 2.251, 11.92], [9.793, 9.143, 13.096], [9.446, 0.034, 12.274], [0.617, 8.298, 5.571], [5.634, 7.336, 8.252], [5.887, 3.735, 11.33], [6.863, 6.361, 8.702], [0.591, 7.852, 10.694], [8.092, 10.269, 7.648], [0.619, 5.64, 5.707], [4.792, 7.954, 9.474], [3.835, 1.949, 5.081], [0.667, 4.243, 6.537], [4.625, 6.351, 7.426], [8.202, 0.136, 6.053], [4.425, 3.103, 7.323], [7.179, 9.641, 5.241], [0.771, 4.534, 8.136], [8.822, 2.155, 8.282], [4.677, 1.736, 8.161], [6.096, 3.977, 9.728], [8.435, 2.931, 6.915], [2.224, 0.017, 9.654], [7.217, 4.44, 12.038], [3.3, 5.514, 11.212], [3.31, 0.671, 10.682], [1.352, 7.004, 6.167], [7.817, 1.752, 5.93], [5.42, 7.312, 5.08], [9.778, 3.491, 6.215], [10.384, 9.017, 9.854], [3.579, 0.453, 5.724], [9.072, 2.568, 11.55], [2.006, 3.444, 6.104], [3.787, 8.258, 10.71], [9.753, 10.49, 5.573], [1.272, 7.04, 7.801], [2.176, 8.108, 10.525], [5.799, 8.831, 5.646], [4.116, 9.778, 11.167], [2.869, 7.014, 5.619], [2.747, 1.427, 11.955], [7.788, 0.97, 8.696], [6.238, 1.427, 8.485], [0.658, 9.84, 6.069], [8.585, 4.65, 9.858], [2.009, 0.063, 5.514], [0.332, 6.376, 10.088], [0.725, 9.852, 7.678], [7.941, 0.55, 10.232], [8.473, 8.519, 13.796], [3.978, 0.544, 7.302], [3.627, 3.347, 5.927], [0.77, 4.881, 13.068], [10.468, 1.031, 9.944], [5.976, 8.555, 7.239], [4.214, 4.76, 5.328], [7.401, 4.099, 7.438], [2.009, 5.012, 12.027], [0.982, 6.161, 14.046], [4.055, 1.716, 9.662], [8.713, 4.162, 11.42], [1.335, 5.842, 8.923], [9.258, 1.048, 11.021], [4.464, 4.466, 11.637], [0.716, 10.266, 9.232], [9.827, 4.931, 12.298], [4.566, 9.791, 5.163], [4.319, 6.324, 5.823], [0.394, 9.699, 14.16], [2.785, 5.527, 9.646], [6.768, 4.814, 22.206], [9.356, 3.061, 23.305], [4.105, 10.063, 23.298], [2.689, 4.645, 18.399], [9.358, 10.061, 23.302], [8.209, 1.314, 23.73], [5.359, 6.562, 21.722], [2.638, 6.563, 21.918], [1.522, 4.814, 22.209], [5.554, 6.552, 19.585], [4.211, 4.987, 19.609], [10.37, 3.066, 19.501], [9.355, 6.56, 23.304], [5.399, 4.817, 23.681], [9.493, 6.332, 17.681], [9.31, 4.778, 19.615], [0.149, 8.316, 23.671], [4.353, 7.803, 18.553], [6.763, 3.073, 18.03], [1.522, 8.314, 22.201], [9.528, 10.845, 16.543], [8.208, 4.814, 23.733], [1.38, 8.365, 20.061], [0.148, 4.809, 23.679], [-0.006, 8.01, 12.18], [1.274, 1.358, 20.066], [2.487, 8.42, 18.302], [2.418, 1.324, 18.347], [3.847, 2.673, 18.618], [6.771, 8.309, 22.203], [1.973, 8.554, 16.39], [2.635, 3.066, 21.921], [6.206, 1.321, 20.096], [3.804, 4.907, 16.738], [6.655, 6.357, 17.958], [0.11, 3.056, 21.723], [5.519, 3.2, 19.596], [7.889, 6.56, 21.911], [6.476, 8.315, 20.136], [5.356, 3.072, 21.722], [6.772, 1.314, 22.203], [2.635, 10.065, 21.91], [10.276, 10.013, 19.7], [5.398, 1.315, 23.67], [8.044, 1.376, 17.47], [5.584, 9.992, 19.485], [8.209, 8.307, 23.73], [7.665, 4.91, 15.853], [7.884, 3.066, 21.916], [2.958, 8.318, 23.728], [9.196, 1.207, 19.332], [4.106, 3.065, 23.308], [9.28, 3.109, 17.576], [1.519, 1.314, 22.204], [9.388, 8.308, 19.455], [2.958, 1.312, 23.729], [3.976, 6.942, 11.683], [0.107, 10.065, 21.717], [5.399, 8.314, 23.674], [0.897, 10.184, 16.02], [8.015, 4.831, 17.844], [2.958, 4.817, 23.738], [4.107, 6.564, 23.307], [10.487, 6.514, 19.486], [5.358, 10.06, 21.715], [3.693, 10.279, 18.793], [6.901, 10.246, 18.042], [6.694, 4.82, 20.076], [0.114, 6.559, 21.724], [1.338, 3.102, 18.054], [0.149, 1.309, 23.677], [7.881, 10.061, 21.921], [0.997, 1.341, 13.334], [7.49, 9.976, 14.958], [1.072, 10.125, 18.147], [-0.122, 3.369, 15.722], [6.749, 1.329, 15.783], [2.365, 1.033, 16.294], [1.304, 4.712, 20.072], [4.506, 1.373, 15.872], [2.65, 5.571, 15.198], [3.662, 2.824, 13.453], [10.496, 6.397, 15.862], [7.91, 6.696, 14.794], [5.602, 4.047, 15.509], [6.38, 1.927, 13.832], [8.012, 8.304, 17.355], [0.967, 3.499, 13.897], [5.254, 6.805, 16.215], [1.718, 6.485, 18.279]]}, "run_times": ["melt and quench of 2 cells with the learned potential PET-MAD, 64 runs (162 atoms): 2,714 to 6,648 s each on 4 vCPUs (AMD EPYC, Intel Xeon).", "r²SCAN relaxation, 126 runs (162 atoms): 126 to 1,139 s each on 16 vCPUs (AMD EPYC, Intel Xeon).", "HSE06 single point, 3 runs (162 atoms): 479 to 527 s each on 16 vCPUs (AMD EPYC)."]}